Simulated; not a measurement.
{"formula": "Ba3Pb(SO4)4", "space_group": "Pm", "property": "elastic stiffness", "method": {"name": "r²SCAN, from the stresses under strains of about 1% with the atoms relaxed, at 0 K", "program": "dft", "known_error": "In our tests of r²SCAN on semiconductors and insulators without moments, the bulk modulus was typically 6% from the measured one (167 crystals), and the shear modulus 4%, mostly too high (57)."}, "notes": ["The constants are the independent ones, in Voigt's notation, with x along a and y in the plane of a and b.", "The first three moduli are a polycrystal's, as Hill's means of Reuss's and Voigt's bounds, and they give the sound speeds and the Debye temperature. The hydrostatic bulk modulus is a single crystal's, in the limit of zero pressure. The minimum conductivity is Cahill's estimate of what vibrations alone would carry in the same solid fully disordered, at high temperature, and isn't the crystal's.", "An elastically stable crystal can still have unstable vibrations.", "The values leave out spin–orbit coupling.", "The remaining notes are on the crystal's structure and ground state.", "The gap in r²SCAN is typically 20 to 30% too narrow, by our tests.", "With spin–orbit coupling a gap in r²SCAN is usually too narrow, so it needn't be nearer the real one than the gap without."], "structure": {"cell": {"a": 7.12, "b": 5.447, "c": 8.781, "beta": 90.29}, "sites": [["Ba", "1a", 0, 0, 0], ["Ba", "1a", 0.1798, 0, 0.4975], ["Ba", "1b", 0.4993, 0.5, 0.8649], ["Pb", "1b", 0.6783, 0.5, 0.3672], ["S", "1a", 0.5274, 0, 0.1206], ["S", "1a", 0.6541, 0, 0.6073], ["S", "1b", 0.0288, 0.5, 0.744], ["S", "1b", 0.1503, 0.5, 0.2449], ["O", "1a", 0.4, 0, 0.9864], ["O", "1a", 0.4244, 0, 0.2638], ["O", "1a", 0.7437, 0, 0.7582], ["O", "1a", 0.7905, 0, 0.4813], ["O", "1b", 0.2313, 0.5, 0.0912], ["O", "1b", 0.2968, 0.5, 0.3656], ["O", "1b", 0.8879, 0.5, 0.8672], ["O", "1b", 0.9429, 0.5, 0.5916], ["O", "2c", 0.0285, 0.2799, 0.264], ["O", "2c", 0.1511, 0.2794, 0.762], ["O", "2c", 0.5321, 0.2224, 0.5917], ["O", "2c", 0.6504, 0.2221, 0.1115]], "relaxed_in": "r²SCAN", "starting_structure": "a calculated one from the Materials Project"}, "values": {"bulk_modulus_GPa": 59.1, "shear_modulus_GPa": 20.8, "young_modulus_GPa": 55.8, "poisson_ratio": 0.34, "elastically_stable": true, "elastic_constants_GPa": {"C11": 107, "C12": 33.2, "C13": 36.0, "C22": 84.9, "C23": 53.3, "C33": 97.3, "C44": 20.8, "C55": 27.6, "C66": 10.3, "C15": 2.3, "C25": 3.3, "C35": -0.4, "C46": 2.3}, "density_g_per_cm3": 4.89, "hydrostatic_bulk_modulus_GPa": 58.9, "bulk_modulus_bounds_GPa": [58.9, 59.4], "shear_modulus_bounds_GPa": [18.7, 22.9], "universal_anisotropy_index": 1.1, "bulk_over_shear_modulus": 2.84, "young_moduli_along_x_y_z_GPa": [90.3, 53.4, 61.1], "linear_compressibilities_along_x_y_z_per_TPa": [5.78, 6.8, 4.41], "longitudinal_sound_speed_km_per_s": 4.21, "transverse_sound_speed_km_per_s": 2.06, "mean_sound_speed_km_per_s": 2.32, "debye_temperature_K": 285, "minimum_lattice_thermal_conductivity_W_per_m_K": 0.79}, "ground_state": {"method": "r²SCAN", "program": "dft", "energy_above_hull_meV_per_atom": 3, "magnetic_order": "none"}, "run_times": {"this_property": ["r²SCAN relaxation in a fixed cell for the elastic constants, 9 runs (24 atoms, 60 k-points): from 10 s (2 steps) to 99 s (9 steps) on 16 vCPUs, summing to 8.2 min."]}}